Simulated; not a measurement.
{"step": "Mo(NH3)(PF3)2* → Mo(NH2)(PF3)2* + H*", "face": "β-Mo₂N(001)", "about": "Part of a network of reactions for the thermal atomic layer deposition of Mo2N on itself. The slab was cut from the crystal at rev-vdW-DF2's lattice (a = 4.244, c = 7.987 Å), and is 10.3 Å thick, with its lowest 67% of atoms held and Mo and N outermost. In rev-vdW-DF2 it had the lowest surface energy of 12 endings with the film's own formula, of 8 low-index faces that aren't polar, each in its smallest cell. In rev-vdW-DF2's tests of this slab with Cl, CO and an adatom, a finer k-mesh than the energies' moved an energy of adsorption by up to 0.03 eV (1.3%), a wider cell (where the site was the same) by 0.01 eV (0.4%), and more held layers by 0.01 eV (0.6%), where the percentages are of those energies' mean size. In rev-vdW-DF2 3.5% of the bulk crystal's phonon modes are imaginary, down to 125i cm⁻¹, so it may distort, though this slab didn't. By that functional's static energies this ending would take up more N wherever the film is stable, so a lone fragment here binds to a face that would probably be partly covered. Vibrations are taken on a rigid slab, so by the reduced mass the stretch of a bond to one of its N, other than H's, can be a quarter or more too low. The film is taken to be this form of the crystal, though it may grow in another, or be amorphous.", "method": "Plane-wave PAW DFT in our DFT code. rev-vdW-DF2 made the structures and vibrations, from starts that learned potentials proposed, and r²SCAN+rVV10, optB88-vdW and RPBE are single points on those structures. optB88-vdW is close kin to rev-vdW-DF2, so their agreement shows little, and RPBE has no dispersion, so it binds large fragments too weakly. A star marks what is adsorbed. Each fragment is alone in its cell on a clean face, where a film that grows is crowded and rough. Energies are electronic, with no zero-point energy unless they say so. The slab is Mo108N54, with its lowest 108 atoms held, in a cell of 1.62 nm² by 27.5 Å, with a dipole correction. Its k-mesh is 2×2 shifted for structures and 2×2 shifted for energies, which are extrapolated from a Gaussian smearing of 0.2 eV. Each energy had a search for lower electronic states. rev-vdW-DF2's also tested for a magnet, and the other methods have spin only where it found one. Wavenumbers are with the slab held still, so by the reduced mass the stretch of a bond to one of its atoms is too low, by up to about half where that atom is much the lighter. Reactants and products are each at their lowest found, and apart, from runs that aren't among those timed here. Atoms count as bonded within 1.22 times the sum of their covalent radii plus 0.1 Å, and hollows of different stacking aren't told apart.", "search": "The learned potential PET-MAD began 18 scans and 40 guesses with the bonds half made, and refined the lowest, which it also tried at 24 other places. Another learned potential climbed from 32 copies of the lowest tops. DFT tried 3 of the lowest paths, and a lower one may exist. Moves between sites and conformers are taken to be faster than the step. One calculator jumped between all these structures, which is the likely cause of any warning on its trajectory's energy.", "known_errors": ["Against 15 barriers of small molecules on Ru, Rh, Ir and NiAl, derived from measurements (three are those of functionals that match molecular beams, one of them RPBE), the mean absolute error was 0.41 eV (46% of the mean size) in rev-vdW-DF2, 0.50 (55%) in r²SCAN+rVV10, 0.35 (39%) in optB88-vdW and 0.16 (18%) in RPBE. On average rev-vdW-DF2 put the 7 from the gas 0.56 eV (77%) too low, the 5 splittings on the surface 0.29 eV (31%) too low and the 3 recombinations 0.28 eV (22%) too high. In rev-vdW-DF2, 29 differences between them of over 0.2 eV (0.87 on average) were 58% off, and 86% had the right sign. So rev-vdW-DF2 missed our pass mark (0.2 eV and 25%, with differences under 50% off and 85% right in sign). RPBE met it. Trends between faces are barely tested. No measured case had a halogen, a precursor or a large ligand, or was on Mo or a silicide.", "In all 26 whole reactions that were checked against tabulated enthalpies (of metal halides, carbonyls and RuO₄), all four methods put the way from the gaseous precursor to the film too far uphill, by a mean 1.6 to 1.9 eV a molecule (47% to 57% of the mean size). Their spread doesn't show this error, and how it's shared among the steps is unknown.", "A random 162 steps were searched again on PET-MAD alone, about three times as hard and from another seed. In rev-vdW-DF2 its top was over 0.1 eV lower (about 14% of a typical barrier) in 24, and that much higher in 11. Only 10 of the lower ones were converged saddles that lead to the products, and those were at most 0.5 eV lower.", "As a test of the program alone, VASP made r²SCAN+rVV10 single points on the same structures for 1099 steps of smaller fragments without spin. Its barriers differed from our DFT code's by a mean 0.004 eV (0.6% of their mean size), and by at most 0.03."], "outcome": "The top is a saddle that was converged on DFT's forces, with a negative curvature along its mode. DFT relaxations from its two sides gave the structures before and after it. Those could stop at 0.05 eV/Å, so either may be a shelf and no true minimum.", "top_above_the_reactants_eV": {"rev-vdW-DF2": 0.91, "r²SCAN+rVV10": 1.05, "optB88-vdW": 0.94, "RPBE": 0.81, "range": "0.24 eV, 26% of their mean size (0.14 eV without RPBE)"}, "reaction_energy_eV": {"rev-vdW-DF2": -0.66, "r²SCAN+rVV10": -0.66, "optB88-vdW": -0.65, "RPBE": -0.53, "range": "0.13 eV, 21% of their mean size (0.01 eV without RPBE)", "signs": "agree"}, "rates": {"about": "By transition-state theory, at kT/h over the highest in free energy of the top and the two sides, with no tunnelling, diffusion or count of equivalent paths. Where two fragments meet, a constant is per site, and is to be multiplied by both coverages. The adsorbate's atoms vibrate harmonically on a rigid slab, with imaginary modes and those under 50 cm⁻¹ raised to that, which understates the entropy of what is loosely bound.", "°C": [200, 300, 400], "forward": {"rev-vdW-DF2_zero_point_change_to_the_top_eV": -0.16, "rev-vdW-DF2_prefactor_over_the_top_at_300_°C_per_s": "5.3e+12", "log10_rate_constant_per_s": {"rev-vdW-DF2": [4.7, 6.1, 7.1], "r²SCAN+rVV10": [3.3, 4.9, 6.1], "optB88-vdW": [4.4, 5.9, 6.9], "RPBE": [5.8, 7.0, 7.9], "range": [2.5, 2.1, 1.8], "range_without_RPBE": [1.4, 1.2, 1.0]}}, "backward": {"rev-vdW-DF2_zero_point_change_to_the_top_eV": -0.01, "rev-vdW-DF2_prefactor_over_the_top_at_300_°C_per_s": "1.2e+14", "log10_rate_constant_per_s": {"rev-vdW-DF2": [-2.7, 0.3, 2.4], "r²SCAN+rVV10": [-4.1, -0.8, 1.5], "optB88-vdW": [-2.8, 0.2, 2.3], "RPBE": [-0.2, 2.4, 4.2], "range": [3.9, 3.2, 2.7], "range_without_RPBE": [1.4, 1.1, 0.9]}}}, "in_rev-vdW-DF2": {"apart": {"Mo(NH3)(PF3)2*": "Mo to 3 Mo and 1 N; F to 1 Mo (×3); P to 1 Mo; P to 2 Mo", "Mo(NH2)(PF3)2*": "Mo to 3 Mo and 1 N; F to 1 Mo (×3); N to 1 Mo", "H*": "H to 4 Mo"}, "along_the_path": {"before": {"eV_against_the_top_on_the_structures_mesh": -0.57, "parting_N10–H13_Å": 1.02, "bonded": "Mo to 4 Mo; P to 1 Mo (×2); F to 1 Mo (×2)"}, "top": {"eV_against_the_top_on_the_structures_mesh": 0.0, "parting_N10–H13_Å": 1.36, "bonded": "Mo to 4 Mo; P to 1 Mo (×2); F to 1 Mo (×2); N to 1 Mo; H to 1 Mo"}, "after": {"eV_against_the_top_on_the_structures_mesh": -1.48, "parting_N10–H13_Å": 3.06, "bonded": "Mo to 4 Mo; P to 1 Mo (×2); F to 1 Mo (×2); N to 1 Mo; H to 5 Mo"}}, "at_the_top": {"bonds_to_the_slab_Å": {"Mo1–Mo(s)": [2.51, 2.8, 2.93, 3.23], "P3–Mo(s)": [2.81], "F4–Mo(s)": [2.37], "F5–Mo(s)": [2.42], "P7–Mo(s)": [3.04], "N10–Mo(s)": [2.35], "H13–Mo(s)": [1.86]}, "own_bonds_Å": {"Mo1–P3": 2.26, "F2–P3": 1.61, "P3–F4": 1.75, "P3–F5": 1.72, "Mo1–P7": 2.3, "F6–P7": 1.62, "P7–F8": 1.6, "P7–F9": 1.6, "Mo1–N10": 2.23}, "bader_charge_e": -0.88, "bader_charges_e": {"Mo1": 0.55, "F2": -0.79, "P3": 1.67, "F4": -0.79, "F5": -0.79, "F6": -0.82, "P7": 1.99, "F8": -0.79, "F9": -0.81, "N10": -1.09}, "work_function_eV": {"clean": 4.16, "with_it": 4.53}, "d_band_centre_of_the_bonded_atoms_when_clean_eV": -0.33, "largest_move_of_a_slab_atom_Å": 0.22, "wavenumbers_cm-1": "1150i 35 51 53 66 82 97 107 116 143 144 175 204 207 233 268 273 285 303 316 346 359 377 422 435 462 485 507 581 692 736 750 779 905 1082 1481 1577 3351 3441", "structure_Å": "Mo1 0.00 0.00 1.62; F2 -2.64 -0.02 3.86; P3 -2.14 -0.04 2.34; F4 -3.32 -1.28 1.98; F5 -3.29 1.19 1.99; F6 -0.88 3.24 2.54; P7 0.12 1.98 2.77; F8 -0.15 1.93 4.35; F9 1.46 2.86 2.90; N10 0.56 -2.09 2.14; H11 1.49 -2.13 2.59; H12 -0.12 -2.53 2.77; H13 0.66 -3.21 1.36; Mo(s) -1.49 0.01 -0.40; Mo(s) 2.62 -0.01 -0.26; Mo(s) 0.61 2.01 -0.22; Mo(s) 0.63 -2.20 -0.20; Mo(s) -3.67 -2.06 -0.23; Mo(s) -3.69 2.05 -0.24"}}, "notes": ["Whatever has over nine atoms other than H is in a wider cell than the rest. Each energy is taken against its own cell's clean slab."], "run_times": ["a search for a fragment's poses with the learned potential PET-MAD (175 atoms): 3,517 s on 16 vCPUs (AMD EPYC).", "a search for a step's saddles with the learned potential PET-MAD (175 atoms): 4,231 s on 16 vCPUs (AMD EPYC).", "rev-vdW-DF2 search for a saddle and its ends in our DFT code, with the learned potential PET-MAD choosing the steps (175 atoms): 2,966 s on 16 vCPUs (AMD EPYC).", "rev-vdW-DF2 relaxation of a slab in our DFT code (162 atoms): 446 s on 16 vCPUs (Intel Xeon).", "rev-vdW-DF2 single point on a slab in our DFT code, with a search for lower electronic states, 3 runs (162 to 175 atoms): 73 to 2,141 s each on 16 vCPUs (AMD EPYC, Intel Xeon).", "r²SCAN+rVV10 single point on a slab in our DFT code, with a search for lower electronic states, 2 runs (162 to 175 atoms): 229 to 673 s each on 16 vCPUs (AMD EPYC, Intel Xeon).", "optB88-vdW single point on a slab in our DFT code, with a search for lower electronic states, 2 runs (162 to 175 atoms): 88 to 97 s each on 16 vCPUs (AMD EPYC, Intel Xeon).", "RPBE single point on a slab in our DFT code, with a search for lower electronic states, 2 runs (162 to 175 atoms): 68 to 119 s each on 16 vCPUs (AMD EPYC).", "searches for saddles and their ends with a learned potential, and not DFT (175 atoms): 27 s on one shared H100.", "rev-vdW-DF2 force constants of an adsorbate by finite differences in our DFT code, 3 runs (175 atoms): 1,567 to 2,250 s each on 16 vCPUs (AMD EPYC)."]}